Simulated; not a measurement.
{"formula": "W2TeSe3", "space_group": "P-6m2", "property": "relaxed structure and formation energy", "method": {"name": "r²SCAN+rVV10", "program": "our DFT code", "known_error": "On layered crystals in our tests, it missed measured formation enthalpies by 0.08 eV per atom and volumes by 1.9% on average. Its competing phases and elements may have used any of our builds. Put on one zero, their energies agreed within 0.13 meV per atom in nine of ten, but about one magnetic run in fifty ended in another state."}, "notes": ["A learned potential took the relaxation's first steps, and DFT finished it. No distortion of lower symmetry was looked for, except any that an order of spins or orbitals brings, so the crystal may be unstable against one.", "The values with spin–orbit coupling rest on a further run, with no atom moved. All the others leave it out. In our tests on six compounds, our DFT code and VASP differed by 0.01 eV per atom on average in the coupling's effect on the formation energy.", "The hull is built from a list of measured and predicted phases of these elements, in the same method. Most of those were relaxed by a learned potential and then loosely by DFT, which in a few left the potential's cell as it was.", "In our tests the cohesive energies of 22 transition metals missed by 0.4 eV per atom on average, and a compound carries its elements' errors in proportion.", "A label such as W1 counts that element's sites, in the structure's order.", "The formation energy is relative to bcc W, trigonal Te and trigonal Se.", "Without spin–orbit coupling, a narrow gap in r²SCAN+rVV10 of a compound of Sb, Te, Hg or Tl can be too wide as well as too narrow.", "With spin–orbit coupling a gap in r²SCAN+rVV10 is usually too narrow, so it needn't be nearer the real one than the gap without."], "values": {"formation_energy_eV_per_atom": -0.456, "energy_above_hull_meV_per_atom": 33, "cohesive_energy_eV_per_atom": 5.02, "band_gap_eV": 0.88, "gap_is_direct": true, "least_direct_gap_eV": 0.88, "density_g_per_cm3": 9.29, "volume_Å3_per_atom": 21.82, "magnetic_order": "none", "formation_energy_with_spin_orbit_eV_per_atom": -0.43, "band_gap_with_spin_orbit_eV": 0.64, "least_direct_gap_with_spin_orbit_eV": 0.64, "dimensions_of_bonding": 2, "is_polar": false, "nearest_neighbours_Å": {"W–Se": 2.54, "W–Te": 2.7}, "neighbours": {"W1 and W3": "6 Se at 2.54 Å and 6 W at 3.35 Å [WSe₆ trigonal prism]", "W2": "6 Te at 2.70 Å and 6 W at 3.35 Å [WTe₆ trigonal prism]", "Te": "3 W at 2.70 Å", "Se1, Se2 and Se3": "3 W at 2.54 Å"}, "lowest_mixture_of_other_formulas": [{"formula": "WSe2", "space_group": "P6_3/mmc", "share_of_atoms": 0.75, "formation_energy_eV_per_atom": -0.614, "structure_is_from": "the Materials Project"}, {"formula": "WTe2", "space_group": "Pmn2_1", "share_of_atoms": 0.25, "formation_energy_eV_per_atom": -0.115, "structure_is_from": "the Materials Project"}], "energy_above_that_mixture_meV_per_atom": 33}, "structure": {"cell": {"a": 3.355, "c": 26.867}, "sites": [["W", "1a", 0, 0, 0], ["W", "1b", 0, 0, 0.5], ["W", "2h", "1/3", "2/3", 0.2429], ["Te", "2h", "1/3", "2/3", 0.4302], ["Se", "2g", 0, 0, 0.1816], ["Se", "2g", 0, 0, 0.3042], ["Se", "2h", "1/3", "2/3", 0.0613]], "relaxed_in": "r²SCAN+rVV10", "before_relaxation": {"source": "a calculated one from the Alexandria database", "space_group": "P-6m2", "cell": {"a": 3.377, "c": 28.833}, "sites": [["W", "1a", 0, 0, 0], ["W", "1b", 0, 0, 0.5], ["W", "2h", "1/3", "2/3", 0.2446], ["Te", "2h", "1/3", "2/3", 0.4343], ["Se", "2g", 0, 0, 0.187], ["Se", "2g", 0, 0, 0.3023], ["Se", "2h", "1/3", "2/3", 0.0576]]}}, "notes_on_the_results": {"notes": ["Through their 6 Se, W1 and W3 each share edges with 6 W. Through its 6 Te, W2 shares edges with 6 W.", "The strongest bonds, judged by their lengths, form layers, and the shortest contact between those is Se–Se at 3.77 Å.", "Another structure of this formula, one from the Materials Project in space group P3m1, lies 1 meV per atom below the crystal, which counts as a tie, and has nearly the same volume.", "No moments survive from a start with parallel spins.", "The band gap is direct, at K."]}, "run_times": {"relaxation_and_ground_state": ["The learned potential PET-MAD, first guess at the structure, which DFT may not use (12 atoms): 10 s on 4 vCPUs (AMD EPYC).", "Our DFT code, r²SCAN+rVV10 single point, 2 runs (12 atoms): 11 s (64 k-points) and 20 s (49 k-points, spin-polarised) on 4 vCPUs (AMD EPYC).", "Our DFT code, r²SCAN+rVV10 relaxation, 2 runs (12 atoms, 49 k-points): 12 s (2 steps) and 26 s (7 steps) on 4 vCPUs (AMD EPYC).", "Our DFT code, r²SCAN+rVV10 relaxation (12 atoms, 242 k-points, 2 steps): 12 s on 16 vCPUs (AMD EPYC).", "Our DFT code, r²SCAN+rVV10 single point with band energies (12 atoms, 162 k-points, bands at 66 k-points): 13 s on 16 vCPUs (AMD EPYC).", "Our DFT code, r²SCAN+rVV10 single point with band energies (12 atoms, 162 k-points, bands at 11 k-points): 24 s on 4 vCPUs (AMD EPYC).", "Our DFT code, r²SCAN+rVV10+SOC single point with band energies, 2 runs (12 atoms, 64 k-points): 14 s (with a search for the band edges over many further k-points) and 15 s (bands at 9 k-points) on 16 vCPUs (AMD EPYC).", "Together these used 21 vCPU-minutes."]}}